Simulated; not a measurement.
{"formula": "BaZn3ScGaO7", "space_group": "P6_3mc", "property": "band gap under pressure", "method": {"name": "r²SCAN, from cells of slightly less and more volume with the shape and atoms relaxed, at 0 K", "program": "dft", "known_error": "In our tests of r²SCAN on nine mostly stiff crystals without moments, the gap's dE/d ln V was on average 1.0 eV from the measured one and its dE/dP 7 meV per GPa, though a soft crystal's error per GPa can be many times that."}, "notes": ["The remaining notes are on the crystal's structure and ground state.", "The gap in r²SCAN is typically 20 to 30% too narrow, by our tests."], "caution": "Some of these results are doubtful; see the notes after them.", "structure": {"cell": {"a": 6.202, "c": 10.073}, "sites": [["Ba", "2b", "1/3", "2/3", 0], ["Zn", "6c", 0.1728, 0.8272, 0.3207], ["Sc", "2b", "1/3", "2/3", 0.6404], ["Ga", "2a", 0, 0, 0.0717], ["O", "2a", 0, 0, 0.2556], ["O", "6c", 0.1643, 0.8357, 0.5156], ["O", "6c", 0.4916, 0.5084, 0.757]], "relaxed_in": "r²SCAN", "starting_structure": "a calculated one from the Materials Project"}, "values": {"gap_slope_with_pressure_meV_per_GPa": 22.6, "gap_slope_with_log_volume_eV": -3.11, "least_direct_gap_slope_with_log_volume_eV": -3.11, "hydrostatic_bulk_modulus_GPa": 138}, "ground_state": {"method": "r²SCAN", "program": "dft", "energy_above_hull_meV_per_atom": 0, "band_gap_eV": 2.99, "magnetic_order": "none"}, "notes_on_the_results": {"notes": ["With 2% less and more volume (steps of 0.02 in ln V), and the shape and atoms relaxed, the pressure changes by +2.89 and −2.63 GPa, which is a bulk modulus of 138 GPa. Each 1% of volume changes a by 0.31% and c by 0.37%.", "The r²SCAN gap changes by +64 meV when squeezed and by −61 meV when stretched, so dE/d ln V is −3.11 eV and dE/dP is 22.6 meV per GPa.", "The gap stays direct, so the least direct gap has nearly the same slope.", "Its elastic constants didn't settle whether the structure is mechanically stable, and these results are for it with its symmetry kept."]}, "run_times": {"this_property": ["r²SCAN relaxation in a fixed cell, 5 runs (26 atoms, 144 k-points): from 15 s (2 steps) to 39 s (6 steps) on 16 vCPUs (AMD EPYC), summing to 2.2 min.", "r²SCAN single point with band energies, 3 runs (26 atoms, 48 k-points, bands at 34 k-points): 11 to 14 s each on 16 vCPUs (AMD EPYC), summing to 38 s.", "Together these used 46 vCPU-minutes."]}}